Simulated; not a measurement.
{"formula": "Rb3InBr4", "space_group": "I4/mmm", "property": "band gap", "method": {"name": "HSE06, without phonons or spin–orbit coupling, but for the values that name the coupling", "program": "dft", "known_error": "In our tests on 31 oxides and halides of Zn, Cd, Ga, In, Ge, Sn or Sb, HSE06's gap was nearly always narrower than the measured one, by 0.55 eV on average."}, "notes": ["Coordinates of k are in the reciprocal axes of the conventional cell."], "structure": {"cell": {"a": 6.769, "c": 13.536}, "sites": [["Rb", "2a", 0, 0, 0], ["Rb", "4d", 0, 0.5, 0.25], ["In", "2b", 0, 0, 0.5], ["Br", "4c", 0, 0.5, 0], ["Br", "4e", 0, 0, 0.2555]], "relaxed_in": "r²SCAN+rVV10", "starting_structure": "a calculated one from the Alexandria database"}, "values": {"band_gap_eV": 3.31, "gap_type": "indirect, but nearly direct", "valence_top_at": "zone-boundary point k = (0.5, 0.5, 0.5)", "conduction_bottom_at": "zone-boundary point k = (0.5, 0.5, 0)", "least_direct_gap_eV": 3.33, "least_direct_gap_at": "zone-boundary point k = (0.5, 0.5, 0)", "band_gap_with_spin_orbit_eV": 3.22}, "ground_state": {"method": "r²SCAN+rVV10", "program": "dft", "energy_above_hull_meV_per_atom": 28, "band_gap_eV": 2.84, "magnetic_order": "none"}, "notes_on_the_results": {"notes": ["At their nearest, the two edges' k-points lie 0.23 Å⁻¹ apart.", "The gap with spin–orbit coupling is HSE06's, less the 0.09 eV that the coupling takes from the gap in r²SCAN on this structure."]}, "run_times": {"this_property": ["HSE06 single point with band energies (8 atoms, 32 k-points, bands at 2 k-points): 11 s on 16 vCPUs (Intel Xeon).", "r²SCAN single point, 2 runs (8 atoms): 4 s (32 k-points) and 6 s (147 k-points) on 4 vCPUs (AMD EPYC).", "r²SCAN single point with band energies, 2 runs (8 atoms, 32 k-points): 14 s (bands at 18 k-points) and 20 s (bands at 41 k-points) on 4 vCPUs (Intel Xeon).", "r²SCAN+SOC single point with band energies (8 atoms, 32 k-points, with a search for the band edges over many further k-points): 17 s on 16 vCPUs (AMD EPYC).", "Together these used 10 vCPU-minutes.", "Of these, the runs added for a study of the band edges with spin–orbit coupling (methods run: r²SCAN, r²SCAN+SOC) used 7.5 vCPU-minutes.", "A calculation may also rest on runs that weren't added for it."]}}